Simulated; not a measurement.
{"formula": "C10H22I2N10NiS2", "space_group": "P-1", "property": "relaxed structure and formation energy", "method": {"name": "r²SCAN+rVV10", "program": "dft", "known_error": "On molecular and organic crystals with hydrogen in our tests, none with a Hubbard U, it put 14 formation energies 0.1 eV per atom below their measured enthalpies, and made volumes 5% too small, on average. Its competing phases and elements may have used any of our builds. Put on one zero, their energies agreed within 0.13 meV per atom in nine of ten, but about one magnetic run in fifty ended in another state."}, "notes": ["The values with spin–orbit coupling rest on a further run, with no atom moved and the spins started along c. All the others leave it out.", "The hull is built from a list of measured and predicted phases of these elements, in the same method. Most of those were relaxed by a learned potential and then loosely by DFT, which in a few left the potential's cell as it was.", "In our tests the cohesive energies of 22 transition metals missed by 0.4 eV per atom on average, and a compound carries its elements' errors in proportion.", "The formation energy leaves out zero-point energy, which matters with so much hydrogen, and in our tests those of compounds rich in N–H bonds lay 0.06 to 0.19 eV per atom below their measured enthalpies.", "The cohesive energy is relative to free atoms, and not to free molecules.", "An organic compound can lie far above the hull and still keep, since its bonds change only over high barriers.", "The groups are judged by their atoms' distances, and leave out bonds to metals.", "A label such as C1 counts that element's sites, in the structure's order.", "Our list of phases has no other structure of this formula, so none was compared.", "Without a U, the gap in r²SCAN+rVV10 of a compound with moments on an open d shell can be several times too narrow.", "r²SCAN+rVV10 can choose the wrong magnetic order, or give one to a crystal that really has none."], "caution": "Some of these results are doubtful; see the notes after them.", "values": {"formation_energy_eV_per_atom": -0.106, "energy_above_hull_meV_per_atom": 206, "cohesive_energy_eV_per_atom": 4.16, "band_gap_eV": 3.26, "gap_is_direct": false, "least_direct_gap_eV": 3.55, "density_g_per_cm3": 2.12, "volume_Å3_per_atom": 11.0, "magnetic_order": "ferromagnetic", "kind_of_order_is_decided_in_this_method": false, "net_moment_μB_per_formula_unit": 2.0, "formation_energy_with_spin_orbit_eV_per_atom": -0.104, "band_gap_with_spin_orbit_eV": 3.23, "covalent_groups_of_non_metals_per_formula_unit": {"C3H4N2": 2, "C2H7N3S": 2}, "dimensions_of_bonding": 0, "is_polar": false, "nearest_neighbours_Å": {"N–H": 1.02, "C–H": 1.08, "C–N": 1.29, "C–S": 1.76, "Ni–N": 2.05, "H–I": 2.69}, "neighbours": {"Ni": "6 N (2 at 2.05, 2 at 2.09 and 2 at 2.11 Å) [NiN₆ octahedron, angles 80 to 100°]", "C1 and C4": "1 H at 1.08 Å, 1 N at 1.34 Å and 1 C at 1.38 to 1.40 Å (N–C–C 107 to 111°)", "C2": "3 H at 1.09 Å and 1 S at 1.80 Å", "C3": "1 H at 1.08 Å and 2 C at 1.38 and 1.40 Å (C–C–C 105°)", "C5": "2 N at 1.29 and 1.35 Å (120° apart) and 1 S at 1.76 Å", "N1": "1 C at 1.34 Å, 1 N at 1.34 Å (C–N–N 105°) and 1 Ni at 2.09 Å", "N2": "1 H at 1.02 Å, 1 C at 1.29 Å and 1 Ni at 2.05 Å (C–N–Ni 113°)", "N3 and N5": "1 H at 1.02 Å, 1 C at 1.34 to 1.35 Å and 1 N at 1.34 to 1.41 Å (C–N–N 112 to 118°)", "N4": "2 H at 1.02 Å (106° apart), 1 N at 1.41 Å and 1 Ni at 2.11 Å (N–N–Ni 107°)", "H1": "1 N at 1.02 Å, facing 1 I at 2.88 Å (N–H···I 139°)", "H2, H3, H5, H7, H8 and H9": "1 C at 1.08 to 1.09 Å", "H4": "1 N at 1.02 Å, facing 1 N at 2.53 Å (N–H···N 112°)", "H6": "1 N at 1.02 Å", "H10": "1 N at 1.02 Å, facing 1 S at 2.57 Å (N–H···S 140°)", "H11": "1 N at 1.02 Å, facing 1 I at 2.69 Å (N–H···I 142°)", "S": "2 C at 1.76 and 1.80 Å (102° apart)", "I": "2 H at 2.69 Å (62° apart)"}, "lowest_mixture_of_other_formulas": [{"formula": "C3H6N6", "space_group": "P2_1/c", "share_of_atoms": 0.301, "formation_energy_eV_per_atom": -0.23}, {"formula": "NH4I", "space_group": "P4/nmm", "share_of_atoms": 0.255, "formation_energy_eV_per_atom": -0.499, "structure_is_from": "the Materials Project"}, {"formula": "(NH4)2S", "space_group": "Fm-3m", "share_of_atoms": 0.156, "formation_energy_eV_per_atom": -0.377, "structure_is_from": "OQMD"}, {"formula": "C", "share_of_atoms": 0.152}, {"formula": "NH3", "space_group": "P2_13", "share_of_atoms": 0.085, "formation_energy_eV_per_atom": -0.365, "structure_is_from": "the Materials Project"}, {"formula": "Ni3S4", "space_group": "Fd-3m", "share_of_atoms": 0.05, "formation_energy_eV_per_atom": -0.506, "structure_is_from": "the Materials Project"}], "energy_above_that_mixture_meV_per_atom": 206}, "measured": ["Measured at 293 K: a = 7.911 Å, b = 8.798 Å, c = 8.819 Å, α = 102.92°, β = 92.43° and γ = 112.05° (Acta Crystallographica C, 2001; COD 2012277). The relaxed volume is 5.8% smaller. In the measured cell, the relaxed fractional coordinates put every atom but H within 0.20 Å of its measured place, and every H within 0.36 Å. A measured place of H is often rough, above all where it was found with X-rays, which hardly see H and put it too near the atom that it is bonded to.", "Measured: volume 11.68 Å³/atom (293 K, diffraction)."], "structure": {"cell": {"a": 7.746, "b": 8.779, "c": 8.465, "alpha": 104.08, "beta": 91.18, "gamma": 111.09}, "sites": [["Ni", "1a", 0, 0, 0], ["C", "2i", 0.1452, 0.1672, 0.3737], ["C", "2i", 0.2484, 0.5664, 0.703], ["C", "2i", 0.2311, 0.1399, 0.5054], ["C", "2i", 0.2403, 0.9824, 0.4454], ["C", "2i", 0.2728, 0.8919, 0.8518], ["N", "2i", 0.1044, 0.0354, 0.2413], ["N", "2i", 0.1208, 0.8284, 0.9136], ["N", "2i", 0.1634, 0.9249, 0.2881], ["N", "2i", 0.2634, 0.1632, 0.963], ["N", "2i", 0.3479, 0.0607, 0.8678], ["H", "2i", 0.0656, 0.7, 0.8898], ["H", "2i", 0.1141, 0.5416, 0.6379], ["H", "2i", 0.1135, 0.2754, 0.3659], ["H", "2i", 0.1563, 0.8155, 0.2069], ["H", "2i", 0.2318, 0.5321, 0.819], ["H", "2i", 0.2605, 0.2514, 0.9051], ["H", "2i", 0.2853, 0.2245, 0.6259], ["H", "2i", 0.2958, 0.9078, 0.4997], ["H", "2i", 0.3209, 0.496, 0.6263], ["H", "2i", 0.3454, 0.2297, 0.0724], ["H", "2i", 0.4747, 0.1211, 0.8338], ["S", "2i", 0.4012, 0.7843, 0.7363], ["I", "2i", 0.2949, 0.5727, 0.189]], "relaxed_in": "r²SCAN+rVV10", "before_relaxation": {"source": "a measured one from the Crystallography Open Database", "space_group": "P-1", "cell": {"a": 7.911, "b": 8.798, "c": 8.819, "alpha": 102.92, "beta": 92.43, "gamma": 112.05}, "sites": [["Ni", "1a", 0, 0, 0], ["C", "2i", 0.158, 0.1589, 0.36], ["C", "2i", 0.233, 0.5679, 0.7107], ["C", "2i", 0.2381, 0.1281, 0.4864], ["C", "2i", 0.2402, 0.9718, 0.4294], ["C", "2i", 0.2615, 0.8912, 0.8546], ["N", "2i", 0.111, 0.0296, 0.2331], ["N", "2i", 0.1113, 0.8276, 0.9117], ["N", "2i", 0.1638, 0.9175, 0.2792], ["N", "2i", 0.2619, 0.163, 0.9628], ["N", "2i", 0.3418, 0.06, 0.8746], ["H", "2i", 0.065, 0.71, 0.887], ["H", "2i", 0.1175, 0.5483, 0.6537], ["H", "2i", 0.1396, 0.258, 0.3636], ["H", "2i", 0.157, 0.837, 0.224], ["H", "2i", 0.2128, 0.5401, 0.8094], ["H", "2i", 0.264, 0.237, 0.914], ["H", "2i", 0.2808, 0.1985, 0.5877], ["H", "2i", 0.2862, 0.9138, 0.4846], ["H", "2i", 0.2878, 0.498, 0.6504], ["H", "2i", 0.334, 0.247, 0.047], ["H", "2i", 0.435, 0.096, 0.845], ["S", "2i", 0.3831, 0.7855, 0.7448], ["I", "2i", 0.3026, 0.5736, 0.1821]]}}, "notes_on_the_results": {"notes": ["DFT reaches this structure both by itself and after a learned potential has taken the relaxation's first steps. No distortion of lower symmetry was looked for, except any that an order of spins or orbitals brings, so the crystal may be unstable against one.", "Its volume ends 6% smaller than in the measured structure from which it began. The calculation leaves out thermal and zero-point expansion.", "The strongest bonds, judged by their lengths, form separate NiC₁₀N₁₀H₂₂S₂ groups and single I atoms, and the shortest contact between those is H–H at 2.30 Å. That joins two of one kind of part, and not parts of different kinds. Between atoms other than H it is C–C at 3.37 Å.", "The formation energy is relative to ferromagnetic fcc Ni, graphite, N₂ molecules, H₂ molecules, orthorhombic S₈ and solid I₂.", "The magnetic order is undecided, since the lowest states are too close to rank with confidence. The spins lie 7.7 Å or more apart and hardly couple, so they would be paramagnetic at all but the lowest temperatures.", "The band gap runs from the top of the valence bands at the zone-boundary point k = (0.5, −0.5, 0) in the majority spin to the bottom of the conduction bands at the zone-boundary point k = (0, 0.5, 0) in the other. The least direct gap within one spin lies at the zone-boundary point k = (0, 0.5, 0). Here k is in the reciprocal axes of the conventional cell."]}, "run_times": {"relaxation_and_ground_state": ["The learned potential PET-OMat, first guess at the structure, which DFT may not use (47 atoms): 32 s on 4 vCPUs (AMD EPYC).", "r²SCAN+rVV10 single point, 19 runs: from 8 s (47 atoms, 18 k-points, light settings) to 50 s (47 atoms, 96 k-points, spin-polarised) on 16 vCPUs, summing to 4.6 min.", "r²SCAN+rVV10 relaxation, 6 runs (spin-polarised): from 18 s (47 atoms, 3×3×3 k-mesh, 2 steps) to 72 s (47 atoms, 18 k-points, 18 steps) on 16 vCPUs (AMD EPYC), summing to 4.7 min.", "r²SCAN+rVV10 single point with band energies, 4 runs (47 atoms, spin-polarised): from 20 s (18 k-points, bands at 19 k-points) to 72 s (96 k-points, bands at 82 k-points) on 16 vCPUs, summing to 3.6 min.", "r²SCAN+rVV10+SOC single point with band energies (47 atoms, 18 k-points, bands at 19 k-points): 47 s on 16 vCPUs (AMD EPYC).", "Together these used 3.7 vCPU-hours."]}}